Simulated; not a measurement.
{"property": "core-level binding energies and their shifts (XPS)", "surface": "bare Rh(111)", "species": "GaEt3 (triethylgallium), adsorbed whole. Its H is near enough to the surface's Rh for a long or partial bond.", "structure_from": "r²SCAN+rVV10 in our DFT code relaxed it, after a search with a learned potential. It's the lowest structure found in which the adsorbate stays whole, but the search also met a lower product of a reaction. In that functional it lies at -1.05 eV from the clean slab and the free adsorbate.", "series": ["Core levels after adsorption of compounds of Ga on bare Rh(111), changing the ligands", "Core levels after adsorption of GaEt3 on the close-packed faces of bare metals, changing the metal"], "slab": "The slab was cut from the bulk crystal, with 4 atomic layers. The lowest 2 are held at the bulk's places. Here its cell has 64 Rh, Ga, 6 C and 15 H in all, on 0.99 nm², which makes 1.01 of the added species per nm².", "definition": "A binding energy is the energy that takes one electron out of that atom's core shell, with the other electrons relaxed and the nuclei held, as in the main line of an X-ray photoelectron spectrum (XPS). It counts from the Fermi level. For a shift from a gas, the clean face's work function is added. A shift is this line less the other, so that a positive one is a higher binding energy. Its initial-state part is the change in the depth of the shell's Kohn–Sham level without a hole, and its final-state part is the rest, which is negative where the hole is better screened. Satellites, multiplets and vibrations are left out.", "method": "Plane-wave PAW DFT in VASP 6.6.1, in r²SCAN, RPBE and PBEsol, all on that one structure, with a cutoff of 450 eV, real-space projectors, Gaussian smearing of 0.15 eV, a Γ-centred 3×3 mesh, and the Coulomb kernel cut off across the vacuum. The PAW files are Rh, Ga_d, C and H. Each energy is the difference of two self-consistent total energies, with and without the hole (ΔSCF). The hole is spherical and has no spin, and the rest of the core is frozen. The runs have no spin. The electron goes to the Fermi level. Our own classical correction, for a charge and its mirror image with the calculated dipole, takes out the repulsion of the hole's periodic images. Charges are Bader's, from critic2, and count the hole's own. They're only a rough guide to a shift, since a hole makes its atom's basin swell, and the border between two atoms of one element moves easily. So a species' gain of Bader electrons overstates what the hole draws from the slab, most of all where its atom is bonded to the surface. A bond here is a distance within about 0.4 Å of the sum of two covalent radii.", "scale": "The calculation gives only differences, so each functional is made to match one measured line of each element, which no shift depends on: Ga 2p3/2 at 1116.4 eV from the Fermi level in gallium (as given by the X-Ray Data Booklet); C 1s at 290.84 eV in CH4 gas (as given by Wang and Chong, 2025); Rh 3d5/2 at 307.2 eV from the Fermi level in rhodium (as given by the X-Ray Data Booklet).", "known_errors": "Our lab check was on faces of metals, clean and with atoms or small molecules. r²SCAN missed 19 measured shifts of the substrate's own top atoms by 0.07 eV on average, or 20% of their mean size (RPBE by 0.06 eV and PBEsol by 0.06 eV), and by 0.1 at most, and had the right sign in 15 of the 15 of 0.2 eV or more. It missed 34 binding energies by 0.20 eV on average, or 0.05% (RPBE by 0.26 eV and PBEsol by 0.27 eV), and by 0.7 at most. In a change of those from one species or surface to another it missed by 0.29 eV, or 23% of the changes' mean size. That met our own marks. It had no case like this one, with such a species on this sort of substrate, so these values' errors may be larger. The scale of Ga is set in a metallic crystal, and carries over to other materials less well. On such scales r²SCAN's binding energies of gases were off from measurements by -0.1 to +0.1 eV for Sn, -1.2 to -0.3 eV for Ti, -1.1 to -0.3 eV for Cr, +0.3 to +0.4 eV for Fe and +0.2 to +0.9 eV for Co (at most 0.3%), and no other element was tested. A distance between such a line and another element's has that error too, and shifts between like compounds should be surer. On the molecules by which we chose the PAW files, r²SCAN's shifts differed on average from those of all-electron PySCF, whose whole core relaxes, by 0.04 eV for Ga (2%; 4 molecules; 0.29 eV in the final-state part alone) and 0.05 eV for C (1%; 10 molecules; 0.03 eV in the final-state part alone). No all-electron calculation has tested the frozen core of Rh. In tests on Al, Cu or Ru, a line moved by 0.02 eV on average and 0.07 at most with the holes twice as far apart, at the same coverage (6 holes, in PBEsol); by 0.01 eV on average and 0.02 at most with a finer k-mesh (6 holes, in PBEsol); by 0.04 eV on average and 0.14 at most with a cutoff of 600 eV and exact projectors (6 holes, in r²SCAN). At the top of a tall species the holes' distance moved one by 0.11 eV. No thicker slab of a metal was tested. No shift of a surface species from a free molecule was checked against measurements, and such a one also has the error of the face's vacuum level. The lines are for this coverage, and include the field of the species in the other cells. In three PBEsol tests outside metals, a quarter of the coverage moved a line by 0.14 to 0.37 eV, or 14 to 27% of the species' change to the vacuum level. A line also depends on its structure: bonds 0.02 Å shorter moved one molecule's Hf 4f by 0.22 eV.", "substrate": {"about": "Its own lines are of a hole in a supercell of 64 atoms of the bulk crystal, at the slab's calculated lattice. The scales' crystals have lattices of their own, so even a pure metal's line can differ a little from the one that sets its scale.", "binding_energy_eV": {"Rh 3d5/2": {"r²SCAN": 307.22, "RPBE": 307.22, "PBEsol": 307.22}}, "clean_face's_work_function_eV": {"r²SCAN": 5.14, "RPBE": 4.97, "PBEsol": 5.29}, "work_function_with_the_species_in_r²SCAN_eV": 3.93}, "lines": [{"line": "Ga 2p3/2", "atom": "Ga1", "which_is": "Ga in GaEt3 (which has no bond to the surface), bonded to 3 C", "atoms_like_it_with_itself": 1, "bond_lengths_ang": {"C": [1.96, 1.97, 1.98]}, "height_over_the_clean_face's_outermost_heavy_atom_ang": 3.9, "doubt": "The hole draws much of an electron from the slab, although its species has no bond to the surface. That state may be weak in a spectrum, whose main line would then lie higher.", "binding_energy_eV": {"r²SCAN": 1117.11, "RPBE": 1117.01, "PBEsol": 1116.92}, "shifts": [{"from": "free GaEt3's Ga bonded to 3 C", "eV": {"r²SCAN": -0.51, "RPBE": -0.63, "PBEsol": -0.46}, "initial-state_part_in_r²SCAN_eV": 1.66, "final-state_part_in_r²SCAN_eV": -2.17}], "in_r²SCAN": {"bader_charge_without_and_with_the_hole_e": [1.22, 1.2], "species'_gain_of_bader_electrons_with_the_hole": 0.74, "correction_for_the_hole's_images_already_included_eV": -0.04}}, {"line": "C 1s", "atom": "C2", "which_is": "C in GaEt3 (which has no bond to the surface), bonded to 2 H, C and Ga", "atoms_like_it_with_itself": 3, "bond_lengths_ang": {"H": [1.11, 1.13], "C": [1.52], "Ga": [1.98]}, "height_over_the_clean_face's_outermost_heavy_atom_ang": 2.7, "doubt": "The hole draws much of an electron from the slab, although its species has no bond to the surface. That state may be weak in a spectrum, whose main line would then lie higher.", "binding_energy_eV": {"r²SCAN": 283.59, "RPBE": 283.58, "PBEsol": 283.59}, "shifts": [{"from": "free GaEt3's C bonded to 2 H, C and Ga", "eV": {"r²SCAN": -0.76, "RPBE": -0.89, "PBEsol": -0.73}, "initial-state_part_in_r²SCAN_eV": 1.79, "final-state_part_in_r²SCAN_eV": -2.55}], "in_r²SCAN": {"bader_charge_without_and_with_the_hole_e": [-0.44, -1.22], "species'_gain_of_bader_electrons_with_the_hole": 0.46, "range_of_the_like_atoms'_initial-state_shifts_from_this_one_eV": [-0.18, 0.01], "correction_for_the_hole's_images_already_included_eV": -0.05}}, {"line": "C 1s", "atom": "C3", "which_is": "C in GaEt3 (which has no bond to the surface), bonded to 3 H and C", "atoms_like_it_with_itself": 3, "bond_lengths_ang": {"H": [1.09, 1.09, 1.1], "C": [1.52]}, "height_over_the_clean_face's_outermost_heavy_atom_ang": 3.3, "doubt": "The hole draws much of an electron from the slab, although its species has no bond to the surface. That state may be weak in a spectrum, whose main line would then lie higher.", "binding_energy_eV": {"r²SCAN": 284.42, "RPBE": 284.42, "PBEsol": 284.29}, "shifts": [{"from": "free GaEt3's C bonded to 3 H and C", "eV": {"r²SCAN": -0.77, "RPBE": -0.89, "PBEsol": -0.77}, "initial-state_part_in_r²SCAN_eV": 1.36, "final-state_part_in_r²SCAN_eV": -2.13}], "in_r²SCAN": {"bader_charge_without_and_with_the_hole_e": [0.05, -1.08], "species'_gain_of_bader_electrons_with_the_hole": 0.41, "range_of_the_like_atoms'_initial-state_shifts_from_this_one_eV": [-0.01, 0.05], "correction_for_the_hole's_images_already_included_eV": -0.07}}], "agreement_of_the_functionals": {"shifts_whose_sign_they_agree_on": 3, "shifts_whose_sign_they_disagree_on": 0, "their_mean_span": "0.15 eV, or 22% of the shifts' mean size"}, "structure": {"about": "In Å, with z along the outward normal. The atoms with lines are numbered, and the rest of the species and the slab's nearest atoms follow.", "cell_ang": [[10.714, 0.0, 0.0], [-5.357, 9.279, 0.0], [0.0, 0.0, 25.0]], "atoms": ["Ga1 0.00 0.00 0.00", "C2 -0.72 1.42 -1.18", "C3 -1.60 2.54 -0.64", "H -1.84 3.28 -1.43", "H -2.55 2.16 -0.26", "H -1.10 3.08 0.16", "H 0.20 1.81 -1.66", "H -1.28 0.79 -1.93", "C 0.59 -1.13 2.67", "C 0.04 0.10 1.96", "H 1.62 -1.35 2.36", "H 0.60 -0.99 3.76", "H 0.00 -2.02 2.46", "H -0.98 0.33 2.29", "H 0.63 1.00 2.21", "C 1.55 -2.59 -0.64", "C 0.67 -1.46 -1.15", "H 2.51 -2.21 -0.28", "H 1.07 -3.14 0.17", "H 1.78 -3.32 -1.44", "H -0.26 -1.85 -1.60", "H 1.22 -0.85 -1.92", "Rh -0.71 1.16 -3.85", "Rh 0.65 -1.20 -3.85", "Rh 3.31 -5.81 -3.90", "Rh 1.98 -3.51 -3.90", "Rh 0.65 3.47 -3.91", "Rh -0.71 -3.52 -3.91", "Rh -3.40 1.13 -3.91", "Rh -2.06 -1.19 -3.91", "Rh 2.00 1.15 -3.92", "Rh 3.34 -1.18 -3.91"]}, "run_times": ["the ground state of a slab in VASP, in PBEsol and then RPBE and then r²SCAN (86 atoms): 1,799 s on 16 vCPUs (AMD EPYC).", "a core hole of a slab in VASP, in PBEsol and then RPBE and then r²SCAN, 3 runs (86 atoms): 1,792 to 2,913 s each on 16 vCPUs (AMD EPYC, Intel Xeon)."]}